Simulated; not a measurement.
{"what": "Modifying a surface, as before an etch: added HF, on diamond(100)-(2×1), with one H on each dimer atom", "coverage": "1 HF molecule in the cell, which is 1.0 per nm², or 1/16 for each (1×1) cell of the unreconstructed face", "series": "The coverage changes, through 1, 2, 3, 4 and 6 in the cell.", "method": "Plane-wave PAW DFT in our DFT code, with a smooth cutoff centred on 570 eV, a Γ-centred 3×3 mesh, a dipole correction, and Gaussian smearing of 0.02 eV, extrapolated to zero. Slabs and gases were relaxed in r²SCAN+rVV10. RPBE, rev-vdW-DF2 and HSE06 are single points on the r²SCAN+rVV10 structures and lattice, and of those only rev-vdW-DF2 has dispersion. The cell keeps the untreated lattice, so a modified layer can be strained. Energies have no zero-point, thermal or spin–orbit terms, and none is a barrier. Each slab's energy had a search for lower electronic states, spin-polarised ones included (a lighter one in HSE06). Each gas is the lowest of a few shapes, in each functional's own lowest spin, which needn't be the measured ground state.", "starting_surface": "C₁₂₈H₃₂, over 101.2 Å². The slab was cut from the bulk crystal, with 8 atomic layers and a back of H-ended dimers. The lowest 3 layers and their H are held.", "search": "Basin hopping with short anneals, on the learned potentials PET-MAD-XS and PET-MAD-S (1.6), which have no spin, tried 3,850 structures, with the added atoms on the surface, in its bonds and beneath it. The lowest structures at a neighbouring coverage (after a further search) and with other added elements were also tried here, first on a learned potential. The surface's own atoms could move, but none was added or lost. A structure didn't count if a molecule had come off (but for a hydride that hydrogen bonds hold), if two like added atoms had bonded, if one lay among the held atoms, or if it stood over 6 Å above the starting top. DFT calculated 10 of them and relaxed 5, with PET-MAD-S choosing the optimiser's steps. The lowest in this cell needn't be the real surface's form, nor one that it can reach.", "known_errors": "This kind's check against measurements passed for structures, and missed for energies and levels. In r²SCAN+rVV10, 25 bond lengths of adatoms on metals, Si and Ge were off by a mean 1.3% (0.03 Å), and the commonest site was right in all 30 layers, though for I on Ni(100) the lowest structure was a rebuilt one, and not the measured overlayer. It overbound H, O, Cl and I on metals by a mean 12% of the bond to the free atom (0.41 eV in 14 cases, against a mark of 8%), and by 28% in the four with a halogen. On those 14, rev-vdW-DF2 erred by 12% and RPBE by 5%. They take the lowest calculated coverage, which can be below the measured one. In r²SCAN+rVV10, eight changes of a work function, ionisation energy or electron affinity were off by a mean 38% (0.51 eV, against a mark of 25%), and 11 of 12 measured signs were right. The largest error was 87% (2.6 eV), for O on diamond, where the search found a rebuilt layer that the real surface needn't have. No binding energy was checked on a semiconductor. Against nine measured enthalpies of reactions among main-group gases, the bare electronic energies were off by a mean 2% (0.16 eV) in r²SCAN+rVV10, 8% in RPBE, 5% in rev-vdW-DF2 and 2% in HSE06. Against four of tungsten's fluorides, which also lack spin–orbit coupling, r²SCAN+rVV10 overbound by a mean 7% (0.9 eV). Removal energies haven't been checked against measurements, and aren't etch rates. They can jump by several eV between coverages, with how well the hole heals. Of about 1,600 whose remaining atoms another calculation also reached, a fifth were over 10% lower with the rest in its lowest known form. RPBE's removal energies can be far below the others'. In one test each on Si, TiN and HfO₂, relaxing the slabs in RPBE at its own volume raised them by 1, 5 and 19% (up to 0.65 eV), which closed under a fifth of that difference. A second search, twice as hard and from another seed, ended over 0.05 eV a cell above or below the first in 3 of 78 plain overlayers, and in 33 of 76 rebuilt layers. Those 33 differed by a median 3% of the mean reaction energy (0.04 eV), and four by over 10%. On the same structures and one k-point, VASP differed from our DFT code by a mean 0.7% in both 173 reaction energies (0.01 eV) and 100 removal energies (0.03 eV). Lower structures can still have been missed. A rebuilt layer's shift of levels depends on the structure that its search ended in, which all the methods share. In 76 such layers a second search moved it by a mean 22% (0.24 eV) in r²SCAN+rVV10, and by up to 2 eV, with a change of sign. It moved 78 plain overlayers' shifts by a mean 4%, and seven of those by 0.05 to 0.5 eV.", "lowest_structure_in_r²SCAN+rVV10": "Back bonds broken in the cell: 1. Added atoms that lie beneath a neighbour: 0. Still whole: 0 of the 1 HF. A whole HF that only dispersion holds didn't count, and would probably be lower.", "reaction_energies_eV (negative is downhill)": [{"reaction": "HF(g) → HF(surface, split or whole)", "mean_from_the_starting_surface": {"r²SCAN+rVV10": 0.98, "RPBE": 1.69, "rev-vdW-DF2": 1.13, "HSE06": 1.29}, "methods_on_its_sign": "they agree"}], "taking_off_an_atom": {"about": "The energy to take one atom of the surface into the gas, alone or with ligands from within 5 Å. PET-MAD-S ranked up to 12 unlike atoms that have enough within that reach, mostly with only their own and the nearest others, and DFT relaxed what the easiest of those left behind. That had no further search, so each value is an upper bound on its reaction's energy in this cell. A lone atom was taken from a modified site. Bonds and moves are net changes, since a like atom can drop into the hole. Only these products were tried.", "from_this_surface": [{"leaves_as": "CH₂(g)", "its_unpaired_electrons_in_r²SCAN+rVV10": 2, "energy_eV": {"r²SCAN+rVV10": 5.91, "RPBE": 5.05, "rev-vdW-DF2": 5.96, "HSE06": 6.16}, "methods_on_the_sign": "they agree", "bonds_cut": {"C–C": 2}, "its_ligands": "It had 2 of its 2 ligands already.", "atoms_tried": 12, "largest_move_of_the_rest_Å": 0.54}], "from_the_starting_surface": [{"leaves_as": "CH(g)", "its_unpaired_electrons_in_r²SCAN+rVV10": 1, "energy_eV": {"r²SCAN+rVV10": 10.74, "RPBE": 10.02, "rev-vdW-DF2": 10.79, "HSE06": 11.13}, "methods_on_the_sign": "they agree", "bonds_cut": {"C–C": 3}, "its_ligands": "It had 1 of its 1 ligand already.", "atoms_tried": 3, "largest_move_of_the_rest_Å": 0.38}]}, "the_modified_layer": {"about": "All in r²SCAN+rVV10, as means over each group. For the surface's own atoms, two numbers are the values before and after the modification. Bonds are judged by distance. A back bond joins two of the starting surface's atoms, other than H and terminal groups, and counts as broken once it's 25% longer or another atom has gone into it. ICOHP (more negative for a stronger covalent bond, and not a bond energy) and the bond order ICOBI come from our DFT code's own, still provisional projection, and compare only between bonds of the same elements. Bader's charges are left out where their basins are in doubt. Löwdin's depend on the projection, and show only trends.", "added_atoms": [{"atoms": "1 F, bonded to 1 C", "height_over_those_Å": 1.31, "Bader_charge_e": -0.69, "Löwdin_charge_e": -0.31, "F–C": {"length_Å": 1.401, "ICOHP_eV": -11.19, "ICOBI": 0.84}}, {"atoms": "1 H, bonded to 1 C", "height_over_those_Å": 0.44, "Bader_charge_e": 0.0, "Löwdin_charge_e": 0.17, "H–C": {"length_Å": 1.073, "ICOHP_eV": -9.25, "ICOBI": 0.9}}], "lowest_and_highest_added_atom_over_the_starting_top_Å": [-0.52, 0.28], "mean_distance_to_the_nearest_like_added_atom_Å": {"H": 10.06, "F": 10.06}, "the_surface's_atoms": [{"atoms": "1 C, bonded to 1 F of the added atoms", "rise_Å": -0.01, "Bader_charge_e": [0.01, 0.52], "change_of_Löwdin_charge_e": 0.46, "back_bonds_an_atom": {"before": 3.0, "kept": 3.0}, "kept_back_bonds": {"to": "C", "length_Å": [1.566, 1.566], "ICOHP_eV": [-10.07, -10.26], "ICOBI": [0.961, 0.943]}}, {"atoms": "1 C, bonded to 1 H of the added atoms", "rise_Å": 0.07, "Bader_charge_e": [0.01, 0.03], "change_of_Löwdin_charge_e": -0.16, "back_bonds_an_atom": {"before": 3.0, "kept": 2.0, "broken": 1.0}, "kept_back_bonds": {"to": "C", "length_Å": [1.538, 1.53], "ICOHP_eV": [-10.65, -10.7], "ICOBI": [0.973, 0.982]}}], "broken_back_bonds_in_the_cell": 1}, "levels_eV": {"about": "The edges are the highest filled and lowest empty levels on the mesh, from the vacuum over the top face. The whole slab's are often states of its untreated back, so the upper half's take only levels with a third or more of their weight above about the starting slab's middle, and can jump by 1 eV or more as a level crosses that share. They are a thin slab's, which may be surface states, and aren't the bulk's ionisation energy or electron affinity.", "edges": {"r²SCAN+rVV10": {"before": {"whole_slab": [-4.39, -0.44], "upper_half": [-4.39, -0.44]}, "after": {"whole_slab": [-4.65, -0.68], "upper_half": [-4.65, -0.45]}}, "HSE06": {"before": {"whole_slab": [-4.87, -0.55], "upper_half": [-4.87, -0.55]}, "after": {"whole_slab": [-5.15, -0.81], "upper_half": [-5.15, -0.56]}}}, "rise_of_the_vacuum_level_over_the_held_atoms'_potential": {"r²SCAN+rVV10": 0.25, "RPBE": 0.23, "rev-vdW-DF2": 0.24, "HSE06": 0.26}}, "other_structures": {"others_that_r²SCAN+rVV10_relaxed_to_within_0.01_to_0.2_eV_a_cell": 3}, "structure": {"about": "Relaxed in r²SCAN+rVV10, in Cartesian Å, and without its 80 deepest atoms.", "cell": [[10.062, 0.0, 0.0], [0.0, 10.062, 0.0], [0.0, 0.0, 28.0]], "added": ["F 5.05 8.88 10.41", "H 2.51 5.24 9.61"], "others": ["H 10.04 8.79 10.15", "H 7.54 8.79 10.14", "H 5.05 6.35 10.13", "H 7.55 3.76 10.13", "H 0.01 3.76 10.12", "H 2.52 3.66 10.12", "H 5.02 3.77 10.12", "H 10.04 6.31 10.12", "H 7.55 6.31 10.11", "H 2.52 1.40 10.10", "H 7.54 1.28 10.10", "H 0.01 1.28 10.10", "H 5.03 1.28 10.09", "H 2.52 8.31 10.09", "H 2.52 6.84 10.05", "H 2.52 9.90 9.63", "C 2.52 8.92 9.20", "C 2.52 6.22 9.17", "C 0.00 8.38 9.13", "C 7.55 8.37 9.13", "C 7.55 3.34 9.12", "C 0.00 6.74 9.11", "C 0.00 3.34 9.11", "C 5.03 3.34 9.11", "C 5.03 6.74 9.11", "C 7.55 6.75 9.11", "C 5.03 8.37 9.11", "C 7.55 1.72 9.10", "C 5.03 1.72 9.10", "C 0.00 1.72 9.10", "C 2.52 3.32 9.08", "C 2.52 1.75 9.07", "C 1.26 8.79 8.34", "C 3.77 8.79 8.33", "C 8.80 8.74 8.32", "C 6.29 8.74 8.32", "C 8.80 3.71 8.31", "C 1.26 6.35 8.31", "C 3.77 6.35 8.31", "C 6.29 3.71 8.31", "C 1.25 3.70 8.29", "C 6.29 6.40 8.29", "C 8.80 6.40 8.29", "C 3.78 3.70 8.29", "C 6.29 1.37 8.29", "C 8.80 1.37 8.29", "C 1.25 1.37 8.27", "C 3.78 1.38 8.27", "C 8.80 0.01 7.49", "C 6.29 0.01 7.49", "C 8.80 5.04 7.49", "C 6.29 5.04 7.49", "C 1.24 0.02 7.47", "C 3.79 0.02 7.47", "C 1.24 5.02 7.47", "C 3.79 5.02 7.47", "C 1.30 7.59 7.37", "C 3.73 7.58 7.37", "C 8.81 7.59 7.32", "C 6.28 7.59 7.32", "C 8.80 2.56 7.30", "C 6.29 2.56 7.30", "C 1.25 2.56 7.30", "C 3.78 2.56 7.29", "C 7.55 0.01 6.57", "C 7.55 5.04 6.57", "C 2.52 0.01 6.56", "C 10.06 0.01 6.56", "C 2.52 5.03 6.56", "C 5.04 0.01 6.56", "C 10.06 5.03 6.56", "C 5.04 5.03 6.56", "C 0.02 7.58 6.48", "C 5.02 7.58 6.48", "C 2.52 7.58 6.48", "C 7.55 7.59 6.46", "C 7.55 2.56 6.45", "C 2.52 2.56 6.45", "C 10.06 2.56 6.45", "C 5.04 2.56 6.45"]}, "run_times": ["r²SCAN+rVV10 relaxation of the starting surface in our DFT code, with other functionals' single points (160 atoms): 915 s on 16 vCPUs (Intel Xeon).", "r²SCAN+rVV10 relaxations of a gas in our DFT code, with other functionals' single points, 3 runs (2 to 3 atoms): 404 to 1,851 s each on 8 vCPUs (AMD EPYC).", "relaxations with the treatment undone, on the learned potential PET-MAD-S (1.6): 56 s on 16 vCPUs (Intel Xeon 6975P-C).", "r²SCAN+rVV10 relaxations of the surfaces that products leave behind, in our DFT code, with other functionals' single points, 2 runs (158 to 159 atoms): 1,530 to 6,052 s each on 16 vCPUs (Intel Xeon).", "HSE06 single points in our DFT code, from r²SCAN+rVV10's states, 2 runs (158 to 159 atoms): 101 to 231 s each on one H100.", "a look for atoms to remove, on the learned potential PET-MAD-S (1.6), 2 runs: 74 to 165 s each on 16 vCPUs (AMD EPYC 9755, Intel Xeon).", "basin hopping on the learned potentials PET-MAD-XS and PET-MAD-S (1.6), 3 runs (162 atoms): 2,192 to 3,801 s each on 16 vCPUs (AMD EPYC, Intel Xeon).", "r²SCAN+rVV10 relaxations of a coverage's candidates in our DFT code, with other functionals' single points (162 atoms): 3,162 s on 16 vCPUs (Intel Xeon).", "relaxations with a learned potential, and not DFT (162 atoms): 2 s on one shared H100."]}